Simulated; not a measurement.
{"formula": "BeMnSi2O6", "space_group": "C2/c", "property": "altermagnetism and spin splitting", "method": {"name": "r²SCAN+U (U = 1.7 eV on Mn)", "program": "dft", "known_error": "Its classing of a given order agreed with a second analysis for all 137 antiferromagnets in our tests, so it is as sure as the calculated order and structure."}, "notes": ["The remaining notes are on the crystal's structure and ground state.", "In our tests on oxides of divalent Mn or Ni, the gap in r²SCAN with a U was mostly too narrow, by up to 1.8 eV.", "r²SCAN+U can choose the wrong magnetic order, or give one to a crystal that really has none."], "structure": {"cell": {"a": 9.617, "b": 9.355, "c": 5.253, "beta": 113.98}, "sites": [["Be", "4e", 0, 0.2004, 0.25], ["Mn", "4e", 0, 0.8763, 0.25], ["Si", "8f", 0.1942, 0.4143, 0.6792], ["O", "8f", 0.0998, 0.2704, 0.5529], ["O", "8f", 0.1197, 0.0965, 0.1821], ["O", "8f", 0.1523, 0.4656, 0.9362]], "relaxed_in": "r²SCAN+U (U = 1.7 eV on Mn)", "starting_structure": "a calculated one from the Alexandria database"}, "values": {"is_altermagnet": false, "largest_spin_moment_within_a_sphere_μB": 4.2}, "ground_state": {"method": "r²SCAN+U", "program": "dft", "energy_above_hull_meV_per_atom": 18, "magnetic_order": "antiferromagnetic"}, "notes_on_the_results": {"notes": ["In the calculated order, spins are parallel out to 3.50 Å, and opposed in all of the Mn–Mn pairs at 5.03 Å and in none at 5.25 Å. The real crystal's pattern can be another.", "It isn't an altermagnet, since a translation takes one spin's atoms to the other's, which makes the two spins' bands the same at every k-point. None of the orders that were searched is one."]}}